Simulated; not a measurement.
{"formula": "LiBeN2H5F4", "space_group": "Pna2_1", "property": "band gap under pressure", "method": {"name": "r²SCAN, from cells of slightly less and more volume with the shape and atoms relaxed, at 0 K", "program": "dft", "known_error": "In our tests of r²SCAN on nine mostly stiff crystals without moments, the gap's dE/d ln V was on average 1.0 eV from the measured one and its dE/dP 7 meV per GPa, though a soft crystal's error per GPa can be many times that."}, "notes": ["The remaining notes are on the crystal's structure and ground state.", "The gap in r²SCAN is typically 20 to 30% too narrow, by our tests."], "caution": "Some of these results are doubtful; see the notes after them.", "structure": {"cell": {"a": 9.789, "b": 8.807, "c": 5.046}, "sites": [["Li", "4a", 0.1817, 0.0635, 0], ["Be", "4a", 0.158, 0.8712, 0.4995], ["N", "4a", 0.0222, 0.5868, 0.9861], ["N", "4a", 0.0562, 0.275, 0.4916], ["H", "4a", 0.0099, 0.5397, 0.8009], ["H", "4a", 0.0265, 0.1986, 0.349], ["H", "4a", 0.0463, 0.2265, 0.6766], ["H", "4a", 0.122, 0.6174, 0.0039], ["H", "4a", 0.1575, 0.3009, 0.4593], ["F", "4a", -0.0025, 0.8587, 0.4821], ["F", "4a", 0.195, 0.8868, 0.8003], ["F", "4a", 0.2029, 0.015, 0.3496], ["F", "4a", 0.2215, 0.7274, 0.3803]], "relaxed_in": "r²SCAN", "starting_structure": "a measured one from the Crystallography Open Database"}, "values": {"gap_slope_with_pressure_meV_per_GPa": 15.4, "gap_slope_with_log_volume_eV": -0.56, "least_direct_gap_slope_with_log_volume_eV": -0.56, "hydrostatic_bulk_modulus_GPa": 36.5}, "ground_state": {"method": "r²SCAN", "program": "dft", "energy_above_hull_meV_per_atom": 107, "band_gap_eV": 6.3, "magnetic_order": "none"}, "notes_on_the_results": {"notes": ["With 2% less and more volume (steps of 0.02 in ln V), and the shape and atoms relaxed, the pressure changes by +0.76 and −0.70 GPa, which is a bulk modulus of 36.5 GPa. Each 1% of volume changes a by 0.28%, b by 0.52% and c by 0.20%.", "The r²SCAN gap changes by +13 meV when squeezed and by −9 meV when stretched, so dE/d ln V is −0.56 eV and dE/dP is 15.4 meV per GPa.", "The gap stays direct, so the least direct gap has nearly the same slope.", "A slope of under 1 eV in the volume is within the method's error, so even its sign is unsure."]}, "run_times": {"this_property": ["r²SCAN relaxation in a fixed cell, 6 runs (52 atoms, 90 k-points): from 24 s (1 step) to 48 s (6 steps) on 16 vCPUs (AMD EPYC), summing to 3.7 min.", "r²SCAN single point with band energies, 3 runs (52 atoms, 24 k-points): from 23 s (bands at 53 k-points) to 25 s (bands at 54 k-points) on 16 vCPUs (AMD EPYC), summing to 72 s.", "Together these used 78 vCPU-minutes."]}}